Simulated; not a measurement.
{"formula": "C26H34Cl4NOPPd", "space_group": "P1", "property": "electric field gradients and quadrupole couplings", "method": {"name": "r²SCAN+rVV10", "program": "dft", "known_error": "In our tests on 74 crystals, 83 quadrupole couplings of various elements lay typically 10% from the measured ones, and within 25% four times in five, though small ones can be far off."}, "notes": ["The gradients are for atoms at rest. Vzz is the tensor's principal value of largest size. A coupling is the size of eQVzz/h, for the isotope's tabulated quadrupole moment Q (Stone, IAEA, INDC(NDS)-0833, 2021). A site's number counts its element's sites in the structure's order.", "Our tests had no ²H, and no ¹⁴N in a molecule. Where water or a CH₃, NH₃ or NH₄ group turns, a measured coupling is an average, and can be far smaller.", "The remaining notes are on the crystal's structure and ground state.", "In a crystal of molecules, the gap in r²SCAN+rVV10 was typically 35 to 45% narrower than by G₀W₀ in our tests."], "caution": "Some of these results are doubtful; see the notes after them.", "structure": {"cell": {"a": 8.186, "b": 8.725, "c": 9.841, "alpha": 92.59, "beta": 101.18, "gamma": 96.25}, "sites": [["N", "1a", 0.006, -0.0046, 0.0005], ["H", "1a", 0.0033, 0.5212, 0.9801], ["H", "1a", 0.0731, 0.7926, 0.9127], ["H", "1a", 0.116, 0.4185, 0.8774], ["H", "1a", 0.1685, 0.9722, 0.7639], ["H", "1a", 0.1886, 0.4304, 0.1873], ["H", "1a", 0.1967, 0.23, 0.2075], ["H", "1a", 0.2363, 0.7295, 0.4416], ["H", "1a", 0.2878, 0.3221, 0.0777], ["H", "1a", 0.2535, 0.0637, 0.5673], ["H", "1a", 0.3042, 0.0223, 0.3425], ["H", "1a", 0.3348, 0.2547, 0.6325], ["H", "1a", 0.3504, 0.9543, 0.12], ["H", "1a", 0.4387, 0.7808, 0.5564], ["H", "1a", 0.4278, 0.0979, 0.7082], ["H", "1a", 0.4172, 0.4643, 0.8387], ["H", "1a", 0.4034, 0.6705, 0.0176], ["H", "1a", 0.4752, 0.1061, 0.0594], ["H", "1a", 0.5589, 0.934, 0.1061], ["H", "1a", 0.549, 0.8406, 0.8043], ["H", "1a", 0.6313, 0.2853, 0.8851], ["H", "1a", 0.6144, 0.7012, 0.2385], ["H", "1a", 0.6926, 0.2722, 0.6536], ["H", "1a", 0.685, 0.9903, 0.9075], ["H", "1a", 0.6696, 0.6012, 0.7122], ["H", "1a", 0.6838, 0.9664, 0.7271], ["H", "1a", 0.7894, 0.7308, 0.9392], ["H", "1a", 0.7837, 0.7354, 0.6266], ["H", "1a", 0.8347, 0.5296, 0.2806], ["H", "1a", 0.8894, 0.6062, 0.7337], ["H", "1a", 0.8945, 0.3889, 0.842], ["H", "1a", 0.96, 0.4076, 0.4573], ["H", "1a", 0.9669, 0.3245, 0.6182], ["H", "1a", 0.9588, 0.9527, 0.6679], ["H", "1a", 1.0273, 0.224, 0.4799], ["Pd", "1a", 0.9855, 0.9378, 0.1957], ["C", "1a", 0.0135, 0.1302, 0.9519], ["C", "1a", 0.0146, 0.2845, 0.0274], ["C", "1a", 0.0378, 0.9758, 0.7707], ["C", "1a", 0.1836, 0.3182, 0.1324], ["C", "1a", 0.33, 0.6946, 0.5249], ["C", "1a", 0.3688, 0.1397, 0.6096], ["C", "1a", 0.4313, 0.0804, 0.3742], ["C", "1a", 0.4852, 0.1465, 0.5092], ["C", "1a", 0.4762, 0.0159, 0.1333], ["C", "1a", 0.5074, 0.4781, 0.9361], ["C", "1a", 0.5009, 0.5947, 0.0356], ["C", "1a", 0.537, 0.0847, 0.279], ["C", "1a", 0.629, 0.3783, 0.9616], ["C", "1a", 0.618, 0.6113, 0.1598], ["C", "1a", 0.6493, 0.2192, 0.5489], ["C", "1a", 0.6742, 0.9049, 0.8205], ["C", "1a", 0.702, 0.1564, 0.3229], ["C", "1a", 0.7479, 0.3944, 0.0864], ["C", "1a", 0.7608, 0.2242, 0.4587], ["C", "1a", 0.7416, 0.5125, 0.185], ["C", "1a", 0.7869, 0.6776, 0.7234], ["C", "1a", 0.8067, 0.7938, 0.848], ["C", "1a", 0.8702, 0.2804, 0.1078], ["C", "1a", 0.9378, 0.2992, 0.5062], ["C", "1a", 0.9861, 0.8772, 0.8831], ["C", "1a", 1.0054, 0.411, 0.9244], ["P", "1a", 0.8493, 0.1383, 0.2125], ["O", "1a", 0.0225, 0.1334, 0.8187], ["Cl", "1a", 0.1399, 0.7276, 0.1777], ["Cl", "1a", 0.234, 0.6676, 0.6719], ["Cl", "1a", 0.3987, 0.5221, 0.4674], ["Cl", "1a", 0.9516, 0.8709, 0.4125]], "relaxed_in": "r²SCAN+rVV10", "starting_structure": "a measured one from the Crystallography Open Database"}, "values": {"sites": {"N": {"Vzz_1e21_V_per_m2": 3.83, "asymmetry": 0.3, "isotope": "14N", "quadrupole_coupling_size_MHz": 1.89, "highest_NQR_line_MHz": 1.56}, "H1": {"Vzz_1e21_V_per_m2": 2.71, "asymmetry": 0.04, "isotope": "2H", "quadrupole_coupling_size_MHz": 0.187, "highest_NQR_line_MHz": 0.143}, "H2": {"Vzz_1e21_V_per_m2": 2.66, "asymmetry": 0.02, "isotope": "2H", "quadrupole_coupling_size_MHz": 0.184, "highest_NQR_line_MHz": 0.139}, "H3": {"Vzz_1e21_V_per_m2": 2.81, "asymmetry": 0.04, "isotope": "2H", "quadrupole_coupling_size_MHz": 0.194, "highest_NQR_line_MHz": 0.148}, "H4": {"Vzz_1e21_V_per_m2": 2.72, "asymmetry": 0.07, "isotope": "2H", "quadrupole_coupling_size_MHz": 0.188, "highest_NQR_line_MHz": 0.144}, "H5": {"Vzz_1e21_V_per_m2": 2.73, "asymmetry": 0.04, "isotope": "2H", "quadrupole_coupling_size_MHz": 0.188, "highest_NQR_line_MHz": 0.143}, "H6": {"Vzz_1e21_V_per_m2": 2.79, "asymmetry": 0.04, "isotope": "2H", "quadrupole_coupling_size_MHz": 0.193, "highest_NQR_line_MHz": 0.147}, "H7": {"Vzz_1e21_V_per_m2": 2.56, "asymmetry": 0.02, "isotope": "2H", "quadrupole_coupling_size_MHz": 0.177, "highest_NQR_line_MHz": 0.133}, "H8": {"Vzz_1e21_V_per_m2": 2.76, "asymmetry": 0.04, "isotope": "2H", "quadrupole_coupling_size_MHz": 0.191, "highest_NQR_line_MHz": 0.145}, "H9": {"Vzz_1e21_V_per_m2": 2.72, "asymmetry": 0.04, "isotope": "2H", "quadrupole_coupling_size_MHz": 0.188, "highest_NQR_line_MHz": 0.143}, "H10": {"Vzz_1e21_V_per_m2": 2.8, "asymmetry": 0.08, "isotope": "2H", "quadrupole_coupling_size_MHz": 0.193, "highest_NQR_line_MHz": 0.149}, "H11": {"Vzz_1e21_V_per_m2": 2.76, "asymmetry": 0.02, "isotope": "2H", "quadrupole_coupling_size_MHz": 0.191, "highest_NQR_line_MHz": 0.144}, "H12": {"Vzz_1e21_V_per_m2": 2.73, "asymmetry": 0.05, "isotope": "2H", "quadrupole_coupling_size_MHz": 0.189, "highest_NQR_line_MHz": 0.144}, "H13": {"Vzz_1e21_V_per_m2": 2.75, "asymmetry": 0.05, "isotope": "2H", "quadrupole_coupling_size_MHz": 0.19, "highest_NQR_line_MHz": 0.145}, "H14": {"Vzz_1e21_V_per_m2": 2.79, "asymmetry": 0.03, "isotope": "2H", "quadrupole_coupling_size_MHz": 0.193, "highest_NQR_line_MHz": 0.146}, "H15": {"Vzz_1e21_V_per_m2": 2.87, "asymmetry": 0.06, "isotope": "2H", "quadrupole_coupling_size_MHz": 0.199, "highest_NQR_line_MHz": 0.152}, "H16": {"Vzz_1e21_V_per_m2": 2.86, "asymmetry": 0.06, "isotope": "2H", "quadrupole_coupling_size_MHz": 0.198, "highest_NQR_line_MHz": 0.151}, "H17": {"Vzz_1e21_V_per_m2": 2.76, "asymmetry": 0.02, "isotope": "2H", "quadrupole_coupling_size_MHz": 0.191, "highest_NQR_line_MHz": 0.144}, "H18": {"Vzz_1e21_V_per_m2": 2.74, "asymmetry": 0.03, "isotope": "2H", "quadrupole_coupling_size_MHz": 0.189, "highest_NQR_line_MHz": 0.143}, "H19": {"Vzz_1e21_V_per_m2": 2.77, "asymmetry": 0.02, "isotope": "2H", "quadrupole_coupling_size_MHz": 0.191, "highest_NQR_line_MHz": 0.144}, "H20": {"Vzz_1e21_V_per_m2": 2.89, "asymmetry": 0.07, "isotope": "2H", "quadrupole_coupling_size_MHz": 0.199, "highest_NQR_line_MHz": 0.153}, "H21": {"Vzz_1e21_V_per_m2": 2.86, "asymmetry": 0.06, "isotope": "2H", "quadrupole_coupling_size_MHz": 0.198, "highest_NQR_line_MHz": 0.151}, "H22": {"Vzz_1e21_V_per_m2": 2.89, "asymmetry": 0.09, "isotope": "2H", "quadrupole_coupling_size_MHz": 0.2, "highest_NQR_line_MHz": 0.154}, "H23": {"Vzz_1e21_V_per_m2": 2.79, "asymmetry": 0.02, "isotope": "2H", "quadrupole_coupling_size_MHz": 0.193, "highest_NQR_line_MHz": 0.146}, "H24": {"Vzz_1e21_V_per_m2": 2.8, "asymmetry": 0.02, "isotope": "2H", "quadrupole_coupling_size_MHz": 0.194, "highest_NQR_line_MHz": 0.146}, "H25": {"Vzz_1e21_V_per_m2": 2.73, "asymmetry": 0.03, "isotope": "2H", "quadrupole_coupling_size_MHz": 0.188, "highest_NQR_line_MHz": 0.143}, "H26": {"Vzz_1e21_V_per_m2": 2.62, "asymmetry": 0.01, "isotope": "2H", "quadrupole_coupling_size_MHz": 0.181, "highest_NQR_line_MHz": 0.136}, "H27": {"Vzz_1e21_V_per_m2": 2.74, "asymmetry": 0.03, "isotope": "2H", "quadrupole_coupling_size_MHz": 0.189, "highest_NQR_line_MHz": 0.143}, "H28": {"Vzz_1e21_V_per_m2": 2.9, "asymmetry": 0.06, "isotope": "2H", "quadrupole_coupling_size_MHz": 0.2, "highest_NQR_line_MHz": 0.153}, "H29": {"Vzz_1e21_V_per_m2": 2.83, "asymmetry": 0.03, "isotope": "2H", "quadrupole_coupling_size_MHz": 0.196, "highest_NQR_line_MHz": 0.148}, "H30": {"Vzz_1e21_V_per_m2": 2.87, "asymmetry": 0.05, "isotope": "2H", "quadrupole_coupling_size_MHz": 0.198, "highest_NQR_line_MHz": 0.151}, "H31": {"Vzz_1e21_V_per_m2": 2.79, "asymmetry": 0.03, "isotope": "2H", "quadrupole_coupling_size_MHz": 0.193, "highest_NQR_line_MHz": 0.146}, "H32": {"Vzz_1e21_V_per_m2": 2.82, "asymmetry": 0.05, "isotope": "2H", "quadrupole_coupling_size_MHz": 0.195, "highest_NQR_line_MHz": 0.148}, "H33": {"Vzz_1e21_V_per_m2": 2.67, "asymmetry": 0.07, "isotope": "2H", "quadrupole_coupling_size_MHz": 0.185, "highest_NQR_line_MHz": 0.142}, "H34": {"Vzz_1e21_V_per_m2": 2.75, "asymmetry": 0.04, "isotope": "2H", "quadrupole_coupling_size_MHz": 0.19, "highest_NQR_line_MHz": 0.145}, "Pd": {"Vzz_1e21_V_per_m2": null}, "C1": {"Vzz_1e21_V_per_m2": -3.56, "asymmetry": 0.54}, "C2": {"Vzz_1e21_V_per_m2": -1.21, "asymmetry": 0.74}, "C3": {"Vzz_1e21_V_per_m2": 5.18, "asymmetry": 0.18}, "C4": {"Vzz_1e21_V_per_m2": 1.82, "asymmetry": 0.17}, "C5": {"Vzz_1e21_V_per_m2": -5.07, "asymmetry": 0.73}, "C6": {"Vzz_1e21_V_per_m2": 0.68, "asymmetry": 0.63}, "C7": {"Vzz_1e21_V_per_m2": 2.36, "asymmetry": 0.16}, "C8": {"Vzz_1e21_V_per_m2": 3.38, "asymmetry": 0.29}, "C9": {"Vzz_1e21_V_per_m2": -0.81, "asymmetry": 1.0}, "C10": {"Vzz_1e21_V_per_m2": 2.9, "asymmetry": 0.14}, "C11": {"Vzz_1e21_V_per_m2": 3.05, "asymmetry": 0.09}, "C12": {"Vzz_1e21_V_per_m2": 3.16, "asymmetry": 0.23}, "C13": {"Vzz_1e21_V_per_m2": 2.43, "asymmetry": 0.31}, "C14": {"Vzz_1e21_V_per_m2": 3.17, "asymmetry": 0.06}, "C15": {"Vzz_1e21_V_per_m2": 2.1, "asymmetry": 0.38}, "C16": {"Vzz_1e21_V_per_m2": 0.43, "asymmetry": 0.16}, "C17": {"Vzz_1e21_V_per_m2": -1.56, "asymmetry": 0.51}, "C18": {"Vzz_1e21_V_per_m2": 2.03, "asymmetry": 0.94}, "C19": {"Vzz_1e21_V_per_m2": 3.13, "asymmetry": 0.23}, "C20": {"Vzz_1e21_V_per_m2": 2.97, "asymmetry": 0.18}, "C21": {"Vzz_1e21_V_per_m2": 0.68, "asymmetry": 0.11}, "C22": {"Vzz_1e21_V_per_m2": -0.77, "asymmetry": 0.75}, "C23": {"Vzz_1e21_V_per_m2": 1.98, "asymmetry": 0.38}, "C24": {"Vzz_1e21_V_per_m2": 0.81, "asymmetry": 0.44}, "C25": {"Vzz_1e21_V_per_m2": 3.25, "asymmetry": 0.32}, "C26": {"Vzz_1e21_V_per_m2": 1.3, "asymmetry": 0.45}, "P": {"Vzz_1e21_V_per_m2": 4.61, "asymmetry": 0.98}, "O": {"Vzz_1e21_V_per_m2": 15.2, "asymmetry": 0.58, "isotope": "17O", "quadrupole_coupling_size_MHz": 9.41, "highest_NQR_line_MHz": 2.67}, "Cl1": {"Vzz_1e21_V_per_m2": 15.3, "asymmetry": 0.16, "Vzz_axis": "towards a neighbouring Pd", "isotope": "35Cl", "quadrupole_coupling_size_MHz": 30.2, "highest_NQR_line_MHz": 15.2}, "Cl2": {"Vzz_1e21_V_per_m2": 35.6, "asymmetry": 0.08, "Vzz_axis": "towards a neighbouring C", "isotope": "35Cl", "quadrupole_coupling_size_MHz": 70.2, "highest_NQR_line_MHz": 35.2}, "Cl3": {"Vzz_1e21_V_per_m2": 37.0, "asymmetry": 0.08, "Vzz_axis": "towards a neighbouring C", "isotope": "35Cl", "quadrupole_coupling_size_MHz": 73.0, "highest_NQR_line_MHz": 36.6}, "Cl4": {"Vzz_1e21_V_per_m2": 20.6, "asymmetry": 0.18, "Vzz_axis": "towards a neighbouring Pd", "isotope": "35Cl", "quadrupole_coupling_size_MHz": 40.7, "highest_NQR_line_MHz": 20.5}}}, "ground_state": {"method": "r²SCAN+rVV10", "program": "dft", "energy_above_hull_meV_per_atom": 159, "magnetic_order": "none"}, "notes_on_the_results": {"notes": ["In 10²¹ V/m², Vzz comes out as −5.44 (asymmetry 0.12) at Pd. That isn't given as a value, since it's what is left of large parts that cancel, on which our codes have disagreed.", "By Löwdin's projections, Cl2's p orbital along the axis of Vzz holds 1.28 electrons, and the two across it 1.95 each on average; Cl3's p orbital along the axis of Vzz holds 1.26 electrons, and the two across it 1.95 each on average; Cl4's p orbital along the axis of Vzz holds 1.61 electrons, and the two across it 1.96 each on average. These counts move charge from anions to cations, so they compare only between sites with like neighbours, and to about 0.03 electron. In our tests such counts followed large changes of a gradient, but not always those of about 10%.", "Where the asymmetry is near 1, Vzz's sign and axis say little."]}, "run_times": {"this_property": ["r²SCAN+rVV10 single point with electric field gradients (68 atoms, 60 k-points): 35 s on 16 vCPUs (AMD EPYC).", "r²SCAN+rVV10 single point (68 atoms, 60 k-points): 38 s on 16 vCPUs (AMD EPYC).", "Together these used 19 vCPU-minutes."]}}